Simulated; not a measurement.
{"subject": "Segregation of S in place of Si to the coincidence interface of tetragonal WSi2(110) with N-terminated TiN(111)", "series": ["Guests in place of Si at the coincidence interface of tetragonal WSi2(110) with N-terminated TiN(111), in which the guest changes", "S in place of Si at the interfaces of WSi2 (C11b), in which the other material or the faces that meet changes"], "method": "Plane-wave PAW r²SCAN, at a cutoff of 510 eV, with no spin–orbit coupling, zero-point energy or entropy. The periodic cell has 141 sites and one guest for every 0.71 nm² of the interface, 9.0 Å from its images. Its size is fixed, and its second interface, whose atoms are held, is 14.3 Å away across the WSi2. The learned potential PET-MAD proposed forms at the interface from 72 starts. r²SCAN relaxed 8 of those forms, mostly the likeliest to be lowest. The perfect crystal, in a cell of 81 sites, was searched likewise. Throughout, the perfect crystal included, the guest replaces one Si atom. It may prefer another sort of site, which isn't compared here. A guest beside a vacancy wasn't tried, and a large one may lie lower there. Nor was it tried on the sites of the TiN or inside that, where it may lie lower. Relaxations ran to 0.015 eV/Å, looser than the program's default, on 6 k-points with a Gaussian smearing of 0.25 eV. Each energy is a single point on 35 k-points, at a smearing of 0.15 eV, with a search for lower electronic states, extrapolated to no smearing. In those the program solves a few k-points and interpolates to the rest, which isn't its default, and the search's trials take a coarser mesh. The other cells' meshes are about as dense. The other methods are such single points on r²SCAN's lowest structures, scaled to their own volume of WSi2: PBEsol (480 eV, lengths × 0.9988) and RPBE (480 eV, lengths × 1.011). Neighbours are an element's atoms up to 1.25 times as far as its nearest. A segregation energy is a form's energy less that of the guest's lowest form in the perfect crystal, so a negative one means that the interface binds it. The perfect crystal's lowest form was also relaxed in r²SCAN in a cell of 432 sites. That changes its lowest energy by -0.09 eV in r²SCAN, +0.00 eV in PBEsol and +0.02 eV in RPBE, and the segregation energies count from there. Whether the guest would dissolve or precipitate isn't tested.", "known_errors": "In our tests on 6 cases at interfaces, twice the area moved the lowest segregation energy by 0.04 eV on average (8% of the mean size, and at most 0.11 eV), and the change in the work of separation by 0.07 eV on average (8% of the mean size, and at most 0.18 eV). Harder searches on other potentials found a form over 0.05 eV lower, in the bulk or at the interface, in none of 20 random cases, and on the faces in 4 of 20. None of those tests had a compound wire or SiO2. In MoSi2 and WSi2 a defect's energy can converge slowly with the cell's size. So a weak binding's sign may differ at a lower coverage. ", "lab_check": "Too few measurements could be compared to pass or fail our segregation energies at interfaces. Against the only one, a loosely measured enthalpy at Al's interface with Al₂O₃, r²SCAN bound the guest too weakly, by 57% of the measured size.", "clean_interface": {"method": "r²SCAN", "surface_cells_of_wire_and_partner": [4, 9], "angle_between_their_shortest_lattice_vectors_deg": 0.2, "wire_strain_percent": 0, "partner_principal_strains_percent": [1.2, 0.4], "wire_thickness_A": 14.3, "partner_thickness_A": 9.5, "wire_atoms_in_a_full_layer": 12, "wire_atoms_added_at_the_interface": 6, "wires_outer_layers": [{"atoms": 6, "spacing_from_the_partners_first_layer_A": 1.13}, {"atoms": 12, "spacing_from_the_partners_first_layer_A": 3.4}], "pairs_across_the_interface": {"Si-N": {"shortest_A": 1.7, "within_2.18_A": {"pairs_per_nm2": 12.7, "mean_A": 1.81}}, "Si-Ti": {"shortest_A": 2.63, "within_3.25_A": {"pairs_per_nm2": 14.1, "mean_A": 2.88}}, "W-N": {"shortest_A": 2.03, "within_2.8_A": {"pairs_per_nm2": 8.5, "mean_A": 2.15}}, "W-Ti": {"shortest_A": 2.76, "within_3.86_A": {"pairs_per_nm2": 8.5, "mean_A": 2.94}}}, "work_of_separation_J_m2": 3.21, "parted_face": "The faces keep the interface's own arrangement or number of atoms, so they aren't both perfect.", "work_of_adhesion_against_a_perfect_face_J_m2": 2.51, "work_of_parting_one_layer_within_the_wire_J_m2": 4.5, "found_by": "learned potentials' searches over translations and the number of the wire's formula units, with the lowest forms relaxed in r²SCAN. The orientation and termination were chosen, and the interface was kept sharp."}, "in_the_perfect_crystal": [{"form": "in place of Si", "r²SCAN": {"site_without_the_guest": {"neighbours": "9 Si at a mean 2.88 Å and 5 W at a mean 2.61 Å", "Voronoi_volume_A3": 13.4}, "guest_to_neighbours_A": {"W": [2.57, 2.57, 2.57, 2.57, 2.61], "Si": [2.63, 2.7, 2.7, 2.7, 2.7, 3.22, 3.22, 3.22, 3.22]}, "guest_Voronoi_volume_A3": 13.7, "largest_move_of_the_host_A": 0.08, "guest_Bader_charge_e": -0.9}}], "at_the_interface": [{"form": "in place of Si, 2.1 Å from the plane", "such_places_per_nm2": 1.41, "r²SCAN": {"site_without_the_guest": {"neighbours": "5 Si at a mean 2.68 Å and 4 W at a mean 2.62 Å", "Voronoi_volume_A3": 16.0}, "guest_to_neighbours_A": {"W": [2.54, 2.6, 2.61, 2.62], "Si": [2.6, 2.69, 2.72, 2.73, 3.05]}, "guest_Voronoi_volume_A3": 16.5, "largest_move_of_the_host_A": 0.13, "guest_Bader_charge_e": -0.83, "segregation_energy_eV": -1.71}}, {"form": "in place of Si, 2.0 Å from the plane (the roomiest site)", "such_places_per_nm2": 1.41, "r²SCAN": {"site_without_the_guest": {"neighbours": "4 Si at a mean 2.58 Å and 4 W at a mean 2.62 Å", "Voronoi_volume_A3": 16.8}, "guest_to_neighbours_A": {"W": [2.53, 2.56, 2.6, 2.65], "Si": [2.62, 2.67, 2.69, 2.73, 3.27]}, "guest_Voronoi_volume_A3": 17.3, "largest_move_of_the_host_A": 0.12, "guest_Bader_charge_e": -0.82, "segregation_energy_eV": -1.6}}, {"form": "in place of Si, 2.0 Å from the plane", "such_places_per_nm2": 1.41, "r²SCAN": {"site_without_the_guest": {"neighbours": "5 W at a mean 2.60 Å and 4 Si at a mean 2.65 Å", "Voronoi_volume_A3": 15.0}, "guest_to_neighbours_A": {"W": [2.41, 2.44, 2.57, 2.63, 2.87], "Si": [2.52, 2.66, 2.78, 2.95]}, "guest_Voronoi_volume_A3": 15.3, "largest_move_of_the_host_A": 0.11, "guest_Bader_charge_e": -0.96, "segregation_energy_eV": -1.59}}, {"form": "in place of Si, on the plane", "such_places_per_nm2": 1.41, "r²SCAN": {"site_without_the_guest": {"neighbours": "1 N at a mean 1.70 Å", "Voronoi_volume_A3": 16.1}, "guest_off_that_site_A": 0.46, "guest_to_neighbours_A": {"N": [1.71]}, "guest_Voronoi_volume_A3": 15.4, "largest_move_of_the_host_A": 0.08, "guest_Bader_charge_e": -0.12, "segregation_energy_eV": -1.45}}, {"form": "in place of Si, 2.1 Å from the plane", "such_places_per_nm2": 1.41, "r²SCAN": {"site_without_the_guest": {"neighbours": "5 Si at a mean 2.69 Å and 4 W at a mean 2.60 Å", "Voronoi_volume_A3": 15.6}, "guest_to_neighbours_A": {"W": [2.51, 2.52, 2.53, 2.66], "Si": [2.6, 2.68, 2.69, 2.73, 3.18, 3.21, 3.23]}, "guest_Voronoi_volume_A3": 16.0, "largest_move_of_the_host_A": 0.15, "guest_Bader_charge_e": -0.84, "segregation_energy_eV": -1.43}}, {"form": "in place of Si, 2.1 Å from the plane", "such_places_per_nm2": 1.41, "r²SCAN": {"site_without_the_guest": {"neighbours": "5 Si at a mean 2.70 Å and 4 W at a mean 2.61 Å", "Voronoi_volume_A3": 15.9}, "guest_to_neighbours_A": {"W": [2.54, 2.55, 2.57, 2.61], "Si": [2.64, 2.65, 2.69, 2.74, 3.16, 3.21, 3.22, 3.26]}, "guest_Voronoi_volume_A3": 16.3, "largest_move_of_the_host_A": 0.13, "guest_Bader_charge_e": -0.82, "segregation_energy_eV": -1.41}}, {"form": "in place of Si, 0.2 Å from the plane (the tightest site)", "such_places_per_nm2": 1.41, "r²SCAN": {"site_without_the_guest": {"neighbours": "3 N at a mean 1.84 Å and 3 W at a mean 2.76 Å", "Voronoi_volume_A3": 11.8}, "guest_off_that_site_A": 1.37, "guest_to_neighbours_A": {"N": [1.71], "Si": [2.21, 2.43]}, "guest_Voronoi_volume_A3": 13.3, "largest_move_of_the_host_A": 0.27, "guest_Bader_charge_e": -0.48, "segregation_energy_eV": -0.13}}], "lowest_form": {"segregation_energy_eV": {"r²SCAN": -1.71, "PBEsol": -1.56, "RPBE": -1.62}, "agreement": "The methods agree on the sign. In r²SCAN, PBEsol and RPBE the interface binds the guest. They span 0.15 eV, or 9% of the largest."}, "cohesion": {"method": "The cell is parted between its two materials by 13 Å of vacuum, with a dipole correction, and relaxed. The change in the work of separation is the guest's energy on the faces less that in its lowest form at the interface (Rice and Wang's measure), so a positive one strengthens it and a negative one embrittles it. This is ideal brittle parting, with no plasticity, and it matters only as far as the guest gathers there. r²SCAN relaxed 4 of the potential's forms on the faces. The two materials stay joined at the cell's second interface.", "lab_check": "This sort missed its lab check, of the sign of a guest's effect on adhesion. With the guest in the lowest form that counted on either face, r²SCAN (in some cases r²SCAN+rVV10) had the right sign in 12 of 13 cases where it lowers a measured adhesion, and in 6 of 11 where it raises one (3 of 11 before we found values on oxides' faces unsound, and stopped counting them). With the guest kept on the wire's face those were 9 of 13 and 9 of 11. Most of the measurements are loose, and a bare face can be far more reactive than a real one.", "doubts": ["Some of these results are doubtful; see the notes after them."], "with_the_guest_on_the_face_of_the_wire": {"form": "in place of Si, in the outermost plane of the face of WSi2", "r²SCAN": {"site_without_the_guest": {"neighbours": "3 W at a mean 2.50 Å"}, "guest_to_neighbours_A": {"W": [2.4, 2.42, 2.53]}, "largest_move_of_the_host_A": 0.14, "guest_Bader_charge_e": -0.88, "change_in_work_function_eV": -0.05, "segregation_energy_eV": -4.35}, "change_in_work_of_separation_eV_per_guest": {"r²SCAN": -2.64, "PBEsol": -2.44, "RPBE": -2.52}, "at_this_coverage": {"r²SCAN": {"J_m2": -0.6, "percent_of_the_clean_work": -18.6}}, "agreement": "The methods agree on the sign. In r²SCAN, PBEsol and RPBE it lowers the work of this parting, which may not be the easiest. They span 0.20 eV, or 8% of the largest."}, "with_the_guest_on_the_face_of_the_other_material": "No form there counted, so there's no value, though that parting may be the easier one.", "notes_on_the_results": {"doubts": ["So its faces are metastable, and the value of a guest that disturbs them is unsure by up to about 0.8 eV."]}}, "structure": {"about": "The lowest form at the interface, relaxed in r²SCAN, in Å, from the guest outwards. The interface is normal to z.", "cell": [[9.029, 0.0, 0.0], [4.46, 7.851, 0.0], [0.211, 0.855, 23.809]], "atoms": "S 0.00 0.00 0.00; W 1.07 0.58 -2.23; Si 2.16 1.44 0.00; W -0.09 2.59 -0.24; W -2.22 -1.37 -0.04; W 2.23 -1.38 -0.07; Si -2.34 1.33 -0.07; Si -1.18 -0.72 -2.34; Si -0.01 -2.73 -0.03; Si -0.95 2.16 1.93; Si 1.10 -2.02 -2.31; Si -1.20 1.93 -2.35; Si 2.00 -1.73 2.30; Si -1.84 -2.01 2.40; N 1.45 -0.35 3.32; N -1.70 -0.45 3.36; W 3.16 0.63 2.12; W -3.14 0.73 2.24; Si 3.36 -0.69 -2.28; Si 1.08 3.25 -2.36; W -3.44 0.60 -2.28; N -0.22 2.36 3.45; W -1.14 -3.32 -2.33; N -0.39 -2.96 3.12; Si 3.34 1.92 -2.26; Si -4.49 -0.14 0.10; Si 2.28 -3.93 -0.05; Si -2.29 -3.93 -0.05; Si -3.41 -2.00 -2.27; Si -0.02 -0.03 -4.59; Ti -0.17 -1.09 4.57; Ti 1.35 1.43 4.37; N 2.93 2.36 3.31; Ti -1.75 1.44 4.50; W 4.44 2.60 0.02; N 2.75 -2.79 3.43; Si 2.20 1.27 -4.59; W 2.22 -1.33 -4.56; W -0.05 2.57 -4.58; Si -4.53 -2.69 -0.02; W -2.29 -1.34 -4.57; Si -2.32 1.26 -4.58; Si -0.03 -2.66 -4.59; N -3.08 -2.81 3.42; Ti 2.92 -1.10 4.68; Ti -3.25 -1.10 4.58; N -0.18 0.61 5.71; N -4.64 -0.30 3.44; Si 4.25 3.22 2.40; N 1.32 -2.01 5.76; N -1.66 -2.02 5.78; Si 4.48 -0.04 -4.57; N 2.79 0.64 5.77; Si 2.25 -3.96 -4.57; Si -2.25 -3.95 -4.59; Ti 4.35 1.46 4.65; N -3.16 0.62 5.81; N 1.27 3.21 5.71; Ti 2.74 4.06 4.62; N -1.72 3.24 5.72; Si 5.57 3.22 -2.28; W 4.46 2.57 -4.56; W -5.67 -3.29 -2.33; W 1.09 0.62 -6.85; Si -1.16 -0.69 -6.83; Si -4.54 -2.66 -4.57; N 5.65 2.51 3.38; Ti 1.32 -0.27 6.97; Ti -1.69 -0.27 7.00; Si -1.16 1.93 -6.87; Si 1.12 -1.98 -6.87; Ti -0.19 2.35 6.90; Ti -4.63 -3.67 4.40; Ti -0.14 -2.88 7.01; Si 3.33 -0.69 -6.86; Si 1.06 3.22 -6.87; W -3.43 0.62 -6.83; W -1.15 -3.30 -6.83; N -4.66 -2.05 5.79; Ti 2.77 2.35 6.95; Si 3.33 1.93 -6.85; Si -3.39 -1.99 -6.84; N 4.31 3.24 5.80; Ti -3.23 2.35 7.01; Ti -3.17 -2.87 6.99; N -0.18 -1.13 8.20; N 1.28 1.48 8.18; Ti -4.66 -0.27 7.01; Ti 5.86 4.07 4.60; N -1.69 1.48 8.19; N 2.83 -1.13 8.20; N -3.18 -1.14 8.24; N -0.21 4.08 8.17; Si -0.01 -0.02 -9.20; N 4.31 1.48 8.20; Si 5.56 3.22 -6.84; W -2.27 -1.33 -9.06; Ti -0.18 0.61 9.44; W -5.66 -3.31 -6.82; Si -2.30 1.27 -9.11; W -0.06 2.57 -9.13; W 2.22 -1.33 -9.13; Si -0.03 -2.64 -9.11; N 2.79 4.09 8.19; Si 2.18 1.26 -9.26; Ti 1.33 -2.04 9.42; Ti -6.20 -2.86 7.00; Ti 2.81 0.60 9.39; Ti -1.67 -2.02 9.52; Ti 1.29 3.20 9.42; Ti -1.74 3.24 9.41; Ti -3.20 0.62 9.56; Si 2.26 -3.95 -9.08; Si 4.46 -0.01 -9.12; Si -2.26 -3.98 -9.13; W 4.44 2.58 -9.05; Si -4.55 -2.66 -9.05; N -1.60 -0.22 10.52; N 1.33 -0.25 10.64; Ti -4.71 -2.03 9.48; Ti 4.32 3.24 9.43; N 5.81 4.09 8.23; N -0.18 -2.86 10.50; N -0.19 2.36 10.64; N 2.79 2.34 10.57; N -3.20 2.33 10.49; N 4.21 -0.21 10.47; N -3.19 -3.01 10.47; Si -1.28 -0.74 -11.55; Si 1.11 -1.95 -11.52; Si -1.15 1.92 -11.52; W 1.10 0.65 -11.68; W -3.43 0.71 -11.27; Si -3.43 -2.00 -11.12; W -1.07 -3.33 -11.28; Si 1.09 3.43 -11.60; Si 3.53 -0.75 -11.61; Si 3.30 1.91 -11.57; N -6.15 -2.87 10.50; Si 5.59 3.25 -11.16; W -5.71 -3.33 -11.31"}, "run_times": ["relaxations with the learned potential PET-MAD, which propose the guest's sites, 3 runs (81 to 141 atoms): 55 to 570 s each on 16 vCPUs (AMD EPYC, Intel Xeon).", "r²SCAN relaxation, 21 runs (81 to 141 atoms): 20 to 3,069 s each on 8 vCPUs (AMD EPYC, Intel Xeon).", "r²SCAN single point, with a search for lower electronic states, in the DFT code, 4 runs (81 atoms): 194 to 464 s each on 8 vCPUs (AMD EPYC).", "PBEsol stresses of the perfect crystal, for its lattice, in the DFT code (3 atoms): 22 s on 16 vCPUs (AMD EPYC).", "PBEsol single point, with a search for lower electronic states, in the DFT code, 4 runs (81 atoms): 87 to 263 s each on 8 vCPUs (AMD EPYC, Intel Xeon).", "RPBE stresses of the perfect crystal, for its lattice, in the DFT code (3 atoms): 25 s on 16 vCPUs (AMD EPYC).", "RPBE single point, with a search for lower electronic states, in the DFT code, 4 runs (81 atoms): 96 to 252 s each on 8 vCPUs (AMD EPYC).", "r²SCAN single point, with a search for lower electronic states, in the DFT code, 8 runs (141 atoms): 507 to 1,640 s each on 16 vCPUs (AMD EPYC, Intel Xeon).", "PBEsol single point, with a search for lower electronic states, in the DFT code (141 atoms): 312 s on 16 vCPUs (AMD EPYC).", "PBEsol single point, with a search for lower electronic states, in the DFT code, 2 runs (141 atoms): 27 to 34 s each on one H200.", "RPBE single point, with a search for lower electronic states, in the DFT code (141 atoms): 356 s on 16 vCPUs (AMD EPYC).", "RPBE single point, with a search for lower electronic states, in the DFT code, 2 runs (141 atoms): 31 to 38 s each on one H200.", "r²SCAN single point, with a search for lower electronic states, in the DFT code (141 atoms): 55 s on one H200.", "r²SCAN single point, with a search for lower electronic states, in the DFT code, 4 runs (141 to 432 atoms): 42 to 68 s each on one H100.", "PBEsol single point, with a search for lower electronic states, in the DFT code, 4 runs (141 to 432 atoms): 29 to 51 s each on one H100.", "RPBE single point, with a search for lower electronic states, in the DFT code, 4 runs (141 to 432 atoms): 23 to 34 s each on one H100.", "r²SCAN relaxation (432 atoms): 15 s on one H100."]}